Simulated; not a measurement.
{"formula": "SrO", "space_group": "Fm-3m", "property": "the volume at which its energy is least, and the bulk modulus", "method": {"name": "AFQMC on the volume, starting from the crystal as relaxed in r²SCAN", "program": "Our DFT code; VASP 6.6.1", "by_quantity": ["bulk modulus: AFQMC, under hydrostatic pressure; in a supercell of 8 atoms, carried to the infinite crystal by the RPA", "volume: AFQMC; in a supercell of 8 atoms, carried to the infinite crystal by the RPA"], "in_general": "Auxiliary-field quantum Monte Carlo (AFQMC), without a constraint, in a supercell of up to 168 electrons, carried to the infinite crystal by Hartree–Fock and the random-phase approximation (RPA). It takes three volumes, without vibrations. For twelve simple crystals its volumes lay 0.9% above the measurements in Goldzak et al. (2022) on average, and r²SCAN's 1.2%. Its bulk moduli missed by 2% (at most 8%), and r²SCAN's by 3%. Our DFT code does the random walk, with harder atomic datasets than a ground state's, at their own cutoff. VASP gives Hartree–Fock and the RPA. Our own scripts choose the supercells, extrapolate in the basis and the k-mesh, and add the parts.", "caveats": ["Our DFT code calculated the energy by auxiliary-field quantum Monte Carlo (AFQMC) at 15.54, 17.17 and 18.98 Å³ per atom, in a supercell of 8 atoms at one k-point, with a basis made from PBEsol's orbitals. VASP carried it to the infinite crystal by the random-phase approximation (RPA) on Hartree–Fock orbitals.", "The errors are judged from the walk's noise, and from our tests on other crystals against measurements and in larger supercells."]}, "notes": ["Our DFT code calculated the energy by auxiliary-field quantum Monte Carlo (AFQMC) at 15.54, 17.17 and 18.98 Å³ per atom, in a supercell of 8 atoms at one k-point, with a basis made from PBEsol's orbitals. VASP carried it to the infinite crystal by the random-phase approximation (RPA) on Hartree–Fock orbitals.", "The errors are judged from the walk's noise, and from our tests on other crystals against measurements and in larger supercells. The curve's shape is r²SCAN's: the volume takes only its slope from AFQMC, and the bulk modulus its curvature too."], "values": {"volume_by_AFQMC_in_Å³_per_atom": 17.09, "correction_by_AFQMC_to_the_volume_in_%": -0.5, "bulk_modulus_by_AFQMC_in_GPa": 96}, "structure": {"cell": {"a": 5.16}, "sites": [["Sr", "4a", 0, 0, 0], ["O", "4b", 0.5, 0.5, 0.5]], "relaxed_in": "r²SCAN", "starting_structure": "a measured one from the Crystallography Open Database"}, "notes_on_the_results": {"notes": ["Volume by AFQMC: 17.09 ± 0.18 Å³ per atom, with the atoms at rest, which is 0.5% smaller than r²SCAN's 17.17. That makes a = 5.152 ± 0.019 Å. The difference is no more than the error, so it doesn't settle which volume is the larger.", "Bulk modulus by AFQMC: 96 ± 7 GPa, at that volume. On the same path r²SCAN gives 93 GPa, at its own volume.", "From the smallest volume to the largest, AFQMC's energy changes by 1 meV per atom, and r²SCAN's by −8. Of AFQMC's, Hartree–Fock gives −86, the RPA's correlation 113 and the walk −26.", "Found in the same way, and set against r²SCAN's, the volume with Hartree–Fock alone is about 4% larger, and with the RPA on Hartree–Fock orbitals it is about 2% smaller."], "on_the_method": {"uncertainty_of_the_calculation": {"bulk modulus": "7.0 GPa", "volume": "0.18 Å³ per atom"}}}, "run_times": {"this_calculation": ["Our DFT code, PBEsol ground state (2 atoms, 5×5×5 k-mesh): 1 s on 4 vCPUs (Intel Xeon).", "Our DFT code, r²SCAN relaxation in a fixed cell, 3 runs (2 atoms, 10×10×10 k-mesh, 1 step): 1 to 2 s each on 4 vCPUs (Intel Xeon), summing to 5 s.", "Our DFT code, free-projection AFQMC energy with its PBEsol orbitals, 3 runs (8 atoms, 1 k-point, 56 correlated electrons, 182 orbitals): from 10 min (statistical error of 0.9 meV per atom) to 16 min (statistical error of 1.1 meV per atom) on 32 vCPUs (Intel Xeon), summing to 40 min."]}}